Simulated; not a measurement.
{"material": "amorphous La₂O₃", "defect": "Hf in place of La", "method": "These results are calculated by density functional theory, in the hybrid HSE06 unless a key names another functional. The film is modelled by 6 periodic cells, with no surface, which were chosen from 9 for a low energy and a wide gap. First the learned potential PET-MAD-S 1.6 quenched them from the melt at about 400 K/ps, with springs to keep hot anions from pairing. r²SCAN then aged each by keeping whichever of over 100 local disturbances lowered it, and r²SCAN+rVV10 relaxed it to zero stress. Plain r²SCAN then relaxed its atoms once more. Each site is a random La atom of a cell. The film only relaxes about the defect, and isn't melted or annealed with it, so an impurity that was there during growth may be bonded otherwise. Our plane-wave PAW DFT code relaxed each charge at fixed volume and spin, first in r²SCAN (500 eV) from distorted starts and from the neighbouring charges' structures, and then in HSE06 (450 eV) from the best of those, at Γ. Spin–orbit coupling and zero-point motion are left out. Charged cells have Kumagai and Oba's correction, and vertical levels that of Gake et al., both in our own code, with the film's dielectric constants from perturbation theory in r²SCAN, at Γ in one to three of its cells.", "known_error": "In our tests, mostly on vacancies, H and main-group guests in oxides and nitrides, a site's thermodynamic level in HSE06 moved by 0.05 eV in VASP at the same structures (root mean square), by 0.2 in a cell four times as large, and by 0.2 with 60% more starts, which moved a mean of six sites by 0.1. Most hardly moved, and a few by 1 eV or more. Those starts moved HSE06's vertical levels by 0.4 eV, and formation energies in both HSE06 and r²SCAN by 0.2, apart from two sites in Si₃N₄. Where we compared them, HSE06's gaps of such cells lay from about 1.5 eV under measured ones (SiO₂ and AlN) to about 1 over (Nb₂O₅), so whether a level near an edge is in a real film's gap isn't settled.", "check_against_measurements": "In HSE06, eleven vertical levels in amorphous oxides were 0.9 eV from measured absorption, photoemission and detrapping energies (root mean square), which misses our bar of 0.6, though an absorption also has the attraction that these leave out. The error in a change was 1.2 eV, against 2.1 for predicting none. HSE06's thermodynamic levels in two silicate glasses failed against redox potentials in melts: under 80% of pairs were in order, and changes were worse than predicting none. A melt compensates each charge and these cells don't, and the errors follow the defect's charge, by about 1 eV for each unit.", "definitions": "A level is the Fermi level at which two relaxed charges are equal in energy, whatever barrier lies between them. A vertical level keeps the atoms of its first charge, and has no attraction between electron and hole. Each method's edges are its own highest filled and lowest empty levels of the same cell with nothing added. They can be tail states, and they and the film's own traps can lie on the miscoordinated atoms that a fast quench leaves. U is the level at which a charge gains an electron less that at which it loses one. It is given only at sites where every carrier is on or beside the defect, and the spin on the Hf changes in both steps with no bond between anions made or broken, so its mean needn't be the difference of the mean levels. A carrier counts as spread if under about half of it lies in a sphere of 15 atoms' volume. So small a cell can't hold a shallow, hydrogen-like state. A state with no unpaired electron is spin-restricted. Each method has its own state of each charge, which is the lowest that it found, except that one with a spread carrier has to be 0.7 eV lower to count, and one with a carrier trapped elsewhere 0.5 eV. Charges that weren't tried can be lower, as the film itself can trap further carriers. A bond is any contact within 0.45 Å of the covalent radii's sum that no third atom bridges at over 80°. Formation energies have the Fermi level at the method's own valence edge, and exchange atoms with hcp Hf and double hcp La. They leave out what the glass itself gained, where undoing the defect shows a gain. If the Hf held all the change, its formal valence would be the charge plus 3. An atom's spin or share is that in its Voronoi cell.", "charges_tried": ["+1", "0", "−1"], "site": "1 of 6", "place_angstrom": [10.24, 11.91, 10.28], "bonds_of_the_La_that_was_there_in_r2scan": "O at 2.30, O at 2.36, O at 2.45, O at 2.46, O at 2.53, O at 2.82, O at 3.05 Å", "the_host_cells_atoms_by_number_of_bonds_in_r2scan": {"La": {"5": 2, "6": 22, "7": 17, "8": 1}, "O": {"3": 2, "4": 44, "5": 15, "6": 2}}, "structure_before_relaxing_made_from_the_r2scan_host": {"lattice_angstrom": [[12.027, 0.23, 0.23], [0.225, 12.414, -0.317], [0.245, -0.328, 12.133]], "positions_angstrom": {"La1": [8.21, 11.82, 6.51], "La2": [6.06, 0.1, 10.28], "La3": [2.31, 11.12, 9.7], "La4": [4.23, 10.18, 3.52], "La5": [5.82, 3.58, 11.82], "La6": [8.06, 4.83, 2.61], "La7": [2.68, 5.59, 10.48], "La8": [1.64, 2.22, 10.28], "La9": [10.46, 7.85, 5.32], "La10": [8.44, 8.94, 8.68], "La11": [3.69, 0.41, 1.14], "La12": [8.68, 6.9, 11.78], "La13": [6.08, 7.59, 5.55], "La14": [1.89, 1.33, 4.78], "La15": [4.69, 2.47, 7.89], "La16": [1.86, 6.72, 3.96], "La17": [10.92, 2.04, 8.06], "La18": [7.89, 3.05, 5.91], "La19": [10.48, 9.98, 0.78], "La20": [12.02, 8.44, 9.94], "La21": [5.65, 0.74, 4.33], "La22": [10.21, 0.74, 4.25], "La23": [6.44, 10.21, 0.36], "La24": [6.69, 5.4, 8.74], "La25": [4.8, 11.11, 6.89], "La26": [12.77, 10.44, 3.64], "La27": [10.15, 3.08, 11.61], "La28": [5.02, 7.0, 1.94], "La29": [11.16, 4.2, 4.68], "La30": [8.05, 9.98, 3.64], "La31": [2.45, 8.18, 7.1], "La32": [12.13, 0.87, 1.32], "La33": [2.09, 3.74, 1.67], "La34": [11.43, 6.48, 1.63], "La35": [10.75, 5.68, 8.29], "La36": [7.64, 1.15, 1.41], "La37": [1.79, 4.49, 6.97], "La38": [4.96, 8.41, 9.93], "La39": [-0.36, 10.62, 6.63], "La40": [4.68, 4.27, 4.52], "La41": [2.13, 8.89, 0.52], "O42": [6.67, 15.31, 3.55], "O43": [10.18, 0.83, 12.66], "O44": [6.18, 3.08, 9.66], "O45": [8.02, 11.68, 11.45], "O46": [12.71, 5.19, 3.24], "O47": [3.74, 9.72, 8.36], "O48": [10.08, 10.51, 5.04], "O49": [8.19, 8.41, 5.53], "O50": [3.61, -0.27, 5.23], "O51": [4.93, 5.98, 10.16], "O52": [11.24, 11.61, 2.31], "O53": [4.13, 9.05, 5.65], "O54": [0.99, 9.72, 8.24], "O55": [7.79, 3.27, 0.75], "O56": [0.81, 8.76, 5.38], "O57": [8.37, 9.17, 1.33], "O58": [9.26, 3.05, 3.93], "O59": [9.66, 4.15, 6.99], "O60": [2.84, 3.67, 8.86], "O61": [6.36, 1.2, 6.61], "O62": [0.34, 0.31, 9.21], "O63": [3.15, 6.08, 5.79], "O64": [12.26, -0.14, 5.5], "O65": [0.18, 1.83, 3.12], "O66": [6.65, 5.93, 0.74], "O67": [6.82, 10.91, 8.23], "O68": [5.76, 1.3, 12.34], "O69": [12.46, 2.97, 6.36], "O70": [11.65, 3.73, 9.54], "O71": [9.92, 6.11, 3.69], "O72": [10.47, 8.05, 7.76], "O73": [12.19, 3.25, 0.33], "O74": [6.25, 5.93, 3.83], "O75": [5.4, -0.7, 2.39], "O76": [9.75, 11.13, 8.1], "O77": [3.37, 2.08, 2.91], "O78": [2.57, 8.07, 10.4], "O79": [2.37, 11.26, 1.96], "O80": [3.37, 2.91, 5.96], "O81": [1.17, 6.3, 8.57], "O82": [11.95, 6.03, 6.03], "O83": [6.0, 8.74, 3.21], "O84": [3.52, 5.35, 2.78], "O85": [7.18, 8.46, 10.69], "O86": [1.92, 6.2, 12.65], "O87": [3.96, 0.41, 8.9], "O88": [8.23, 12.45, 3.33], "O89": [9.57, 5.42, 0.74], "O90": [2.79, 8.46, 2.81], "O91": [9.47, 1.61, 9.86], "O92": [2.41, 12.83, 11.41], "O93": [6.44, 10.93, 5.06], "O94": [6.06, 4.38, 6.74], "O95": [6.32, 7.57, 7.95], "O96": [8.83, 6.16, 9.56], "O97": [11.71, 8.67, 2.54], "O98": [3.4, 3.55, 11.76], "O99": [4.47, 8.76, 0.38], "O100": [9.95, 9.49, 10.46], "O101": [0.57, 10.22, 11.31], "O102": [11.13, 7.52, 11.95], "O103": [4.73, -1.43, 11.38], "O104": [9.4, 1.2, 6.42], "Hf105": [10.24, 11.91, 10.28]}}, "gap_in_hse06_ev": 4.92, "gap_in_r2scan_ev": 3.86, "levels": [{"charges": "+1/0", "above_valence_edge_in_hse06_ev": 4.35, "below_conduction_edge_in_hse06_ev": 0.58, "above_valence_edge_in_r2scan_ev": 3.53}, {"charges": "0/−1", "above_valence_edge_in_hse06_ev": 4.47, "below_conduction_edge_in_hse06_ev": 0.45, "above_valence_edge_in_r2scan_ev": 3.7}], "vertical_levels": [{"from_charge": "0", "to_charge": "+1", "above_valence_edge_in_hse06_ev": 2.87, "below_conduction_edge_in_hse06_ev": 2.05}, {"from_charge": "−1", "to_charge": "0", "above_valence_edge_in_hse06_ev": 3.61, "below_conduction_edge_in_hse06_ev": 1.31}], "u_by_charge_in_hse06_ev": {"0": 0.13}, "states_in_hse06": [{"charge": "+1", "unpaired_electrons": 0, "lowest_of_the_charges_tried_at_fermi_levels": "below 4.35 eV", "formation_energy_in_r2scan_ev": -2.87, "correction_included_in_hse06_ev": 0.08, "bonds_of_the_added_Hf": "O at 1.99, O at 2.02, O at 2.03, O at 2.04, O at 2.11 Å", "unpaired_electrons_tried_in_either_method": [0], "starts": {"HSE06": 1, "r²SCAN": 11}, "largest_force_ev_per_angstrom": 0.005, "relaxed_positions_of_atoms_that_moved_over_0.15_angstrom": {"La1": [8.22, 12.04, 6.57], "La2": [5.82, 0.21, 10.24], "La9": [10.48, 7.69, 5.18], "La10": [8.45, 9.15, 8.67], "La13": [6.26, 7.62, 5.55], "La17": [11.07, 1.8, 8.1], "La19": [10.46, 10.25, 0.64], "La20": [12.14, 8.42, 10.04], "La24": [6.91, 5.25, 8.64], "La27": [10.07, 3.42, 11.38], "La29": [11.2, 4.14, 4.52], "La34": [11.4, 6.63, 1.61], "La35": [10.59, 5.67, 8.31], "La37": [1.63, 4.46, 7.0], "La38": [5.13, 8.25, 9.84], "La41": [2.35, 8.89, 0.42], "O43": [10.17, 0.07, 12.47], "O44": [6.11, 2.86, 9.67], "O45": [7.96, 11.78, 11.09], "O48": [9.9, 10.9, 5.22], "O49": [8.33, 8.45, 5.42], "O51": [5.09, 5.88, 10.09], "O55": [7.93, 3.18, 0.71], "O57": [8.37, 9.49, 1.31], "O59": [8.86, 4.77, 7.17], "O62": [0.67, 0.35, 9.06], "O63": [2.96, 6.06, 5.81], "O69": [12.31, 2.92, 6.32], "O70": [11.63, 3.68, 9.35], "O72": [10.39, 8.04, 8.12], "O73": [11.99, 3.18, 0.22], "O76": [9.84, 11.53, 8.23], "O78": [2.83, 7.95, 10.3], "O79": [2.49, 11.23, 2.08], "O80": [3.22, 2.93, 5.94], "O82": [11.72, 5.9, 6.09], "O85": [7.42, 8.53, 10.62], "O86": [1.77, 6.32, 12.47], "O88": [8.25, 12.58, 3.22], "O91": [9.61, 1.54, 10.0], "O94": [5.88, 4.32, 6.77], "O95": [6.63, 7.53, 7.98], "O96": [8.94, 5.39, 10.09], "O97": [11.63, 8.48, 3.04], "O99": [4.72, 8.64, 0.3], "O100": [10.25, 10.07, 10.44], "O101": [0.94, 9.88, 11.48], "O102": [10.86, 7.67, 11.95], "O104": [9.38, 1.48, 6.46], "Hf105": [9.75, 12.03, 10.27]}}, {"charge": "0", "unpaired_electrons": 1, "carriers": "on or beside the defect", "lowest_of_the_charges_tried_at_fermi_levels": "above 4.35 eV and below 4.47 eV", "formation_energy_in_r2scan_ev": 0.66, "bonds_of_the_added_Hf": "O at 2.02, O at 2.07, O at 2.08, O at 2.14, O at 2.17 Å", "atoms_with_most_spin": [{"atom": "Hf105", "spin": 0.43}, {"atom": "La2", "spin": 0.17, "from_the_added_atom_angstrom": 3.5, "bonds": "O at 2.31, O at 2.37, O at 2.43, O at 2.49, O at 2.50 Å"}], "unpaired_electrons_tried_in_either_method": [1], "starts": {"HSE06": 2, "r²SCAN": 16}, "largest_force_ev_per_angstrom": 0.033, "relaxed_positions_of_atoms_that_moved_over_0.15_angstrom": {"La1": [8.28, 12.07, 6.71], "La9": [10.44, 7.62, 5.21], "La17": [11.08, 1.81, 8.12], "La18": [7.87, 3.19, 5.84], "La19": [10.22, 10.4, 0.48], "La20": [12.13, 8.52, 10.04], "La24": [6.88, 5.33, 8.6], "La29": [11.19, 4.08, 4.49], "La34": [11.37, 6.67, 1.6], "La39": [-0.39, 10.38, 6.68], "La41": [2.26, 8.97, 0.41], "O43": [10.2, 0.36, 12.4], "O46": [12.65, 5.24, 3.11], "O48": [9.82, 10.85, 5.27], "O49": [8.26, 8.32, 5.35], "O56": [0.94, 8.71, 5.44], "O59": [8.93, 4.68, 7.26], "O62": [0.87, 0.52, 9.03], "O63": [2.97, 6.04, 5.81], "O64": [12.26, -0.32, 5.54], "O71": [9.85, 5.94, 3.64], "O72": [10.51, 8.21, 7.77], "O76": [10.16, 11.9, 8.16], "O78": [2.73, 8.04, 10.3], "O82": [11.73, 5.84, 6.06], "O85": [7.3, 8.61, 10.71], "O86": [1.72, 6.37, 12.46], "O87": [4.13, 0.38, 8.86], "O88": [8.25, 12.49, 3.18], "O91": [9.61, 1.68, 9.99], "O93": [6.59, 11.05, 5.12], "O94": [5.91, 4.38, 6.69], "O95": [6.5, 7.56, 7.92], "O96": [8.88, 6.43, 9.63], "O97": [11.64, 8.34, 3.2], "O99": [4.58, 8.64, 0.33], "O100": [10.17, 10.13, 10.24], "O101": [0.84, 10.04, 11.46], "O102": [10.88, 7.83, 11.98], "O104": [9.41, 1.5, 6.4], "Hf105": [9.65, 12.14, 10.15]}}, {"charge": "−1", "unpaired_electrons": 0, "carriers": "on or beside the defect", "lowest_of_the_charges_tried_at_fermi_levels": "above 4.47 eV", "formation_energy_in_r2scan_ev": 4.37, "correction_included_in_hse06_ev": 0.06, "bonds_of_the_added_Hf": "O at 2.01, O at 2.03, O at 2.11, O at 2.29, O at 2.34 Å", "other_minima": [{"uncorrected_energy_over_this_in_hse06_ev": -0.19, "unpaired_electrons": 2, "carriers": "some trapped elsewhere in the film"}], "unpaired_electrons_tried_in_either_method": [0, 2], "starts": {"HSE06": 2, "r²SCAN": 18}, "largest_force_ev_per_angstrom": 0.039, "relaxed_positions_of_atoms_that_moved_over_0.15_angstrom": {"La1": [8.28, 12.1, 6.8], "La2": [6.07, -0.11, 10.32], "La9": [10.4, 7.58, 5.21], "La17": [11.14, 1.81, 8.1], "La18": [7.88, 3.19, 5.85], "La19": [10.08, 10.44, 0.44], "La20": [12.13, 8.55, 10.08], "La23": [6.34, 10.15, 0.53], "La24": [6.88, 5.36, 8.6], "La29": [11.19, 4.06, 4.47], "La34": [11.36, 6.69, 1.59], "La39": [-0.41, 10.32, 6.65], "La41": [2.27, 9.01, 0.4], "O43": [10.14, 0.56, 12.5], "O45": [8.15, 11.53, 11.64], "O46": [12.62, 5.24, 3.09], "O48": [9.78, 10.86, 5.3], "O49": [8.23, 8.3, 5.33], "O51": [5.02, 6.04, 10.05], "O52": [11.17, 11.48, 2.3], "O56": [0.97, 8.71, 5.44], "O59": [8.95, 4.72, 7.23], "O61": [6.43, 1.35, 6.58], "O62": [1.01, 0.59, 8.95], "O63": [2.96, 6.02, 5.83], "O64": [12.25, -0.35, 5.51], "O67": [6.83, 10.69, 8.19], "O69": [12.37, 2.89, 6.26], "O70": [11.74, 3.74, 9.4], "O71": [9.81, 5.91, 3.66], "O72": [10.49, 8.21, 7.72], "O76": [10.28, 11.96, 8.14], "O78": [2.73, 8.08, 10.29], "O82": [11.76, 5.82, 6.05], "O85": [7.3, 8.61, 10.74], "O86": [1.67, 6.43, 12.42], "O87": [4.24, 0.38, 8.88], "O91": [9.69, 1.72, 9.97], "O93": [6.56, 11.06, 5.13], "O94": [5.92, 4.39, 6.68], "O95": [6.48, 7.57, 7.91], "O96": [8.89, 6.44, 9.64], "O97": [11.62, 8.31, 3.25], "O99": [4.57, 8.59, 0.34], "O100": [10.15, 10.11, 10.19], "O101": [0.83, 10.07, 11.44], "O102": [10.82, 7.87, 11.99], "O103": [4.66, -1.55, 11.52], "O104": [9.42, 1.51, 6.4], "Hf105": [9.71, 12.17, 10.08]}}]}